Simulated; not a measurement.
{"formula": "Ba5TeS4", "space_group": "C2/m", "property": "effective masses", "method": {"name": "r²SCAN+rVV10 without spin–orbit coupling or phonons, as the bare bands' conductivity masses, averaged over each edge's carriers at 300 K", "program": "The DFT code and BoltzTraP2 26.3.1", "known_error": "In our tests against HSE06 with spin–orbit coupling, r²SCAN's mean masses were 8% off for the electrons of 12 semiconductors and 13% off for the holes of nine, which were mostly too light."}, "notes": ["A carrier's mass is the harmonic mean over directions.", "The distance to the next band is the least at one k-point, among the states within 0.1 eV of the edge.", "Spin–orbit coupling on its heavy atoms can change the masses markedly.", "Coordinates of k are in the reciprocal axes of the conventional cell.", "The remaining notes are on the crystal's structure and ground state.", "The gap in r²SCAN+rVV10 is typically 20 to 30% too narrow, by our tests.", "With spin–orbit coupling a gap in r²SCAN+rVV10 is usually too narrow, so it needn't be nearer the real one than the gap without."], "structure": {"cell": {"a": 15.266, "b": 4.602, "c": 11.308, "beta": 119.46}, "sites": [["Ba", "2a", 0, 0, 0], ["Ba", "4i", 0.2048, 0, 0.8124], ["Ba", "4i", 0.3913, 0, 0.6101], ["Te", "2c", 0, 0, 0.5], ["S", "4i", 0.2019, 0, 0.2937], ["S", "4i", 0.4029, 0, 0.0996]], "relaxed_in": "r²SCAN+rVV10", "starting_structure": "a calculated one from the Alexandria database"}, "values": {"electron_mass_mₑ": 0.44, "electron_masses_by_direction_mₑ": {"at 7° from [10−1]": 0.45, "across that direction": 0.43}, "electron_density_of_states_mass_mₑ": 1.0, "effective_density_of_conduction_states_at_300_K_per_cm3": 2.7e+19, "conduction_bottom_at": "zone-boundary point k = (0.5, 0.5, 0)", "distance_to_the_next_conduction_band_eV": 0.92, "hole_mass_mₑ": 1.0, "hole_masses_by_direction_mₑ": {"along b": 0.42, "at 7° from a": 2.4, "at 7° from the normal to the ab plane": 9.1}, "hole_density_of_states_mass_mₑ": 1.5, "effective_density_of_valence_states_at_300_K_per_cm3": 4.4e+19, "valence_top_at": "Γ", "distance_to_the_next_valence_band_eV": 0.18}, "ground_state": {"method": "r²SCAN+rVV10", "program": "dft", "energy_above_hull_meV_per_atom": 28, "magnetic_order": "none"}, "run_times": {"this_property": ["r²SCAN+rVV10 single point with band energies, 6 runs (10 atoms, 30 k-points): from 7 s (bands at 43 k-points) to 18 s (bands at 320 k-points) on 16 vCPUs (AMD EPYC), summing to 80 s.", "BoltzTraP2, band interpolation and Boltzmann transport (10 atoms, 5 bands, 805 irreducible k-points): 26 s on 4 vCPUs (AMD EPYC).", "Together these used 23 vCPU-minutes."]}}